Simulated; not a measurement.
{"material": "amorphous As₂₉S₇₁", "family": "selector and phase-change alloys", "design": {"base": "S", "second": "As", "second_percent": 29, "third": null, "third_percent": 0, "fourth": null, "fourth_percent": 0}, "nominal_atomic_percent": {"As": 29.0, "S": 71.0}, "method": "One cell of this glass, which learned potentials quenched from the melt and DFT then relaxed. One cell's values scatter about the glass's. The melts were cooled under a load, which was chosen to bring six trial glasses near their measured densities. So fast a quench leaves more disorder than a real glass has, and the composition may really crystallise or unmix. VASP then calculated the cells in r²SCAN+rVV10 at one k-point, without spin. A cell counts as relaxed if no force is over 0.15 eV/Å. A learned potential proposes how the ions follow a strain or a field, and directions in which it slides are pinned. That can leave one cell's modulus a fifth too high. The moduli are Voigt's averages, an upper bound. Neighbours are counted within 0.4 Å of the sum of their covalent radii but not across four-membered rings, and their means are over the atoms. The mean bond length averages each kind of bond's median. The formation energy is from the elements' crystals and molecules, whose runs had their own cutoff and k-meshes, with no correction. The electrons' responses are plain r²SCAN's. The spectrum is of independent electrons on a finer mesh, with the empty bands raised by HSE06's shift. Tauc's line is fitted where α is 100,000 to 400,000 per cm. The index is at 1550 nm, from that spectrum alone. The index leaves out the defects' absorption, below the Tauc gap or under 0.25 eV in r²SCAN. A nearly gapless cell's index can be a fifth from the others'.", "check_against_measurements": {"summary": "Against measurements on chalcogenide films and glasses, this method's mean error, and its root-mean-square error in a change, were: density 3% low and 4% (32 cases, and 1 with no value); Young's modulus 14% low and 20% (32 cases); index 7% high and 11% (18 cases); dielectric constant κ 4% high and 24% (8 cases, and 2 with no value); Tauc gap 22% low and 29% (27 cases). Over amorphous materials of all sorts, they were 1% high and 2% for 50 bond lengths, and 1% high and 13% for 53 coordination numbers. Between like materials the Tauc gap did no better than predicting no change. There were too few cases to judge dielectric constant κ. No formation energy or thermal conductivity was compared.", "properties": {"density": {"bar": "met", "least_change_taken_as_resolved": "10%"}, "Young's modulus": {"bar": "missed, with an error in a change of 20%, against a bar of 13% and 44% for predicting no change", "least_change_taken_as_resolved": "22%"}, "refractive index": {"bar": "missed, with an error in a change of 11%, against a bar of 3.5% and 22% for predicting no change", "least_change_taken_as_resolved": "13%"}, "mean bond length": {"bar": "missed, with an error in a change of 2.7% among films, against a bar of 2% and 22% for predicting no change", "least_change_taken_as_resolved": "4%"}, "mean coordination number": {"bar": "missed, with an error in a change of 13% (15% among films), against a bar of 10% and 69% for predicting no change", "least_change_taken_as_resolved": "17%"}}, "failed": {"Tauc gap, between like materials": "an error in a change of 29%, against a bar of 9% and 24% for predicting no change"}}, "atoms_in_the_cell": {"As": 30, "S": 73}, "density_g_per_cm3": 2.798, "youngs_modulus_gpa": 10.988, "mean_coordination": 2.272, "mean_bond_length_angstrom": 2.236, "formation_energy_ev_per_atom": -0.009, "bulk_modulus_gpa": 10.38, "shear_modulus_gpa": 4.151, "failures": [], "structure_from_the_learned_potential": {"cubic_cell_side_angstrom": 13.76, "positions_angstrom": {"As": [[1.867, 2.331, 11.781], [12.044, 7.447, 5.065], [1.732, 11.543, 2.874], [6.176, 0.712, 11.072], [1.763, 11.809, 5.96], [5.586, 3.706, 5.368], [9.742, 7.82, 0.351], [8.222, 10.453, 2.008], [4.711, 12.618, 13.721], [2.731, 10.147, 11.898], [1.449, 13.084, 10.338], [5.197, 9.234, 4.386], [11.76, 1.462, 2.768], [3.197, 2.52, 6.907], [6.893, 3.705, 0.509], [2.682, 1.194, 2.674], [0.443, 5.539, 7.127], [11.871, 4.452, 0.32], [3.284, 6.803, 5.077], [9.551, 4.708, 11.402], [13.06, 10.579, 11.087], [4.213, 9.88, 8.249], [9.26, 3.712, 3.198], [6.747, 8.121, 10.15], [9.928, 12.018, 6.888], [4.642, 5.454, 10.989], [7.519, 0.489, 0.699], [0.756, 5.826, 2.922], [13.213, 4.038, 9.803], [0.92, 8.334, 0.553]], "S": [[2.796, 13.436, 8.501], [2.066, 3.306, 5.011], [11.108, 1.139, 0.541], [7.78, 7.143, 1.279], [12.51, 8.677, 13.587], [9.603, 7.696, 11.75], [6.534, 13.122, 9.276], [9.667, 13.709, 8.455], [6.967, 12.381, 13.333], [2.093, 2.925, 1.272], [10.049, 2.594, 10.544], [9.174, 8.747, 7.471], [2.072, 8.037, 12.383], [0.649, 6.078, 0.657], [13.642, 7.868, 3.496], [6.311, 3.959, 10.581], [4.326, 4.476, 7.157], [5.067, 5.073, 0.747], [10.526, 5.988, 1.394], [12.292, 9.34, 7.949], [3.33, 12.26, 4.343], [5.463, 10.007, 10.145], [1.384, 4.383, 11.014], [10.225, 3.405, 8.641], [8.999, 10.576, 8.375], [5.537, 7.024, 4.728], [3.827, 4.636, 12.969], [1.112, 1.656, 4.282], [11.641, 12.176, 11.903], [11.589, 5.513, 11.821], [5.933, 6.989, 11.95], [8.147, 12.387, 5.497], [0.643, 2.284, 13.741], [9.384, 5.224, 9.141], [6.376, 9.736, 6.316], [0.317, 3.376, 7.758], [6.852, 13.575, 2.818], [8.918, 9.148, 3.728], [6.693, 8.882, 1.243], [0.109, 11.955, 4.444], [8.231, 9.234, 11.491], [6.317, 11.637, 2.707], [3.975, 10.485, 0.046], [6.421, 11.797, 6.394], [13.493, 8.567, 6.442], [7.062, 3.215, 2.714], [0.245, 1.218, 10.627], [5.708, 1.805, 0.146], [13.27, 6.193, 9.103], [10.407, 12.062, 3.333], [11.948, 10.374, 0.953], [7.644, 3.4, 6.272], [10.572, 10.324, 4.286], [1.544, 13.381, 1.536], [10.627, 11.175, 13.388], [1.987, 9.232, 8.963], [9.767, 1.616, 3.852], [4.295, 13.264, 11.56], [7.757, 0.647, 8.253], [10.871, 7.939, 8.367], [12.406, 5.338, 5.744], [4.423, 7.601, 8.01], [5.161, 2.395, 9.873], [2.681, 7.293, 9.122], [0.852, 11.207, 12.662], [13.559, 11.992, 9.316], [10.13, 2.859, 0.098], [3.037, 9.087, 5.089], [2.93, 6.444, 2.873], [1.551, 0.115, 6.92], [8.777, 4.745, 5.243], [4.968, 1.579, 5.794], [12.225, 3.612, 2.682]]}}, "structure_relaxed_by_dft": {"cubic_cell_side_angstrom": 13.965, "positions_angstrom": {"As": [[1.743, 2.354, 11.975], [12.414, 7.592, 5.049], [1.829, 11.837, 2.934], [6.183, 0.698, 11.241], [1.921, 12.025, 6.087], [5.62, 3.777, 5.51], [9.899, 7.873, 0.241], [8.204, 10.646, 1.957], [4.799, 12.792, 13.934], [2.76, 10.338, 12.092], [1.417, 13.388, 10.561], [5.39, 9.363, 4.453], [11.904, 1.472, 2.812], [3.17, 2.651, 7.01], [7.006, 3.646, 0.508], [2.642, 1.344, 2.747], [0.435, 5.55, 7.156], [12.015, 4.492, 0.449], [3.371, 6.954, 4.999], [9.784, 4.807, 11.681], [13.254, 10.823, 11.294], [4.293, 9.966, 8.504], [9.331, 3.74, 3.274], [6.837, 8.187, 10.364], [9.954, 12.22, 7.142], [4.814, 5.466, 11.128], [7.602, 0.481, 0.675], [0.908, 5.854, 2.863], [13.42, 4.146, 9.889], [1.075, 8.442, 0.547]], "S": [[2.769, 13.739, 8.733], [2.072, 3.458, 5.08], [11.323, 1.149, 0.578], [7.874, 7.348, 1.174], [12.774, 8.673, 0.103], [9.796, 7.731, 11.833], [6.46, 13.307, 9.431], [9.581, 0.04, 8.562], [7.093, 12.57, 13.521], [2.098, 3.044, 1.242], [10.137, 2.637, 10.72], [9.384, 8.989, 7.674], [2.165, 8.199, 12.534], [0.723, 6.203, 0.601], [0.274, 7.896, 3.693], [6.444, 3.896, 10.712], [4.348, 4.581, 7.289], [5.202, 5.066, 0.658], [10.451, 5.963, 1.323], [12.512, 9.57, 7.914], [3.439, 12.504, 4.401], [5.533, 10.045, 10.475], [1.396, 4.393, 11.092], [10.144, 3.537, 8.887], [9.006, 10.787, 8.603], [5.639, 7.121, 4.676], [3.968, 4.622, 13.089], [1.089, 1.818, 4.361], [11.896, 12.424, 12.198], [11.817, 5.537, 11.959], [6.123, 6.964, 12.14], [8.216, 12.442, 5.646], [0.574, 2.471, 0.011], [9.455, 5.385, 9.427], [6.44, 9.805, 6.498], [0.213, 3.401, 7.827], [7.047, 13.754, 2.831], [8.992, 9.376, 3.745], [6.762, 9.073, 1.143], [0.24, 12.117, 4.581], [8.415, 9.268, 11.625], [6.395, 11.853, 2.732], [3.947, 10.699, 0.072], [6.505, 11.873, 6.557], [13.766, 8.589, 6.624], [7.145, 3.31, 2.764], [0.116, 1.276, 10.79], [5.752, 1.773, 0.199], [13.536, 6.284, 9.15], [10.409, 12.296, 3.385], [12.213, 10.473, 0.961], [7.695, 3.422, 6.363], [10.701, 10.492, 4.067], [1.564, 13.688, 1.618], [10.906, 11.239, 13.546], [2.102, 9.283, 9.121], [9.895, 1.639, 3.89], [4.321, 13.411, 11.792], [7.638, 0.592, 8.31], [11.074, 8.281, 8.608], [12.53, 5.492, 5.806], [4.554, 7.767, 8.029], [5.201, 2.389, 10.055], [2.781, 7.328, 9.097], [0.855, 11.351, 12.885], [13.899, 12.1, 9.504], [10.338, 2.869, 0.152], [3.186, 9.247, 4.897], [3.087, 6.442, 2.809], [1.597, 0.101, 7.078], [8.843, 4.73, 5.31], [4.948, 1.661, 5.934], [12.462, 3.609, 2.685]]}}, "run_times": ["melt and quench on a learned NEP in LAMMPS, and an anneal on PET-MAD-S 1.6, 6 runs (97 to 103 atoms): 1,153 to 1,318 s each on 4 vCPUs (AMD EPYC).", "r²SCAN+rVV10 relaxation in VASP, 6 runs (97 to 103 atoms): 674 to 6,137 s each on 16 vCPUs (AMD EPYC, Intel Xeon).", "r²SCAN response to a field in VASP, 3 runs (97 to 103 atoms): 1,452 to 2,047 s each on 16 vCPUs (AMD EPYC).", "r²SCAN+rVV10 force constants in VASP, 2 runs (97 to 103 atoms): 491 to 764 s each on 16 vCPUs (AMD EPYC).", "r²SCAN+rVV10 elastic constants in VASP, 5 runs (97 to 103 atoms): 737 to 6,414 s each on 16 vCPUs (AMD EPYC, Intel Xeon).", "HSE06 levels in VASP, 4 runs (97 to 103 atoms): 135 to 244 s each on 16 vCPUs (AMD EPYC).", "r²SCAN optical spectrum in VASP, 4 runs (97 to 103 atoms): 376 to 727 s each on 16 vCPUs (AMD EPYC, Intel Xeon).", "r²SCAN response to a field in VASP, with no result: 79 s on 16 vCPUs (AMD EPYC).", "r²SCAN+rVV10 force constants in VASP, with no result: 205 s on 16 vCPUs (AMD EPYC).", "r²SCAN+rVV10 elastic constants in VASP, with no result: 618 s on 16 vCPUs (AMD EPYC)."]}